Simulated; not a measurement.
{"formula": "Sr3Ca3Ru4O14", "space_group": "P1", "property": "plasma frequency and Fermi velocity", "method": {"name": "r²SCAN", "program": "The DFT code and BoltzTraP2 26.3.1", "known_error": "In our tests on 28 metals, its plasma frequencies missed the measured ones by 13% in the median and were mostly too high, most of all in the magnets Fe and FeSn, at 1.7 and 2.6 times the measured."}, "notes": ["BoltzTraP2 interpolated the bands from 7624 irreducible k-points. The sums over the Fermi surface are at 300 K, without spin–orbit coupling. The plasma frequency is Drude's, unscreened. All electrons are taken to have one mean free path λ, which isn't calculated. Correlations that make electrons heavier are left out.", "These are the figures of the magnetic order that is given, and can change much with that order.", "The remaining notes are on the crystal's structure and ground state.", "Without a U, r²SCAN can turn an insulating oxide or halide with moments into a metal.", "r²SCAN can give a metal moments that are too large, or that the real one lacks, and can choose the wrong order."], "caution": "Some of these results are doubtful; see the notes after them.", "values": {"plasma_frequency_eV": 1.7, "rms_fermi_velocity_1e5_m_per_s": 2.93, "resistivity_times_mean_free_path_1e-16_ohm_m2": 55.6, "lowest_plasma_frequency_eV": 0.19, "highest_plasma_frequency_eV": 2.09, "resistivity_times_mean_free_path_along_best_axis_1e-16_ohm_m2": 36.5, "resistivity_times_mean_free_path_along_worst_axis_1e-16_ohm_m2": null, "spin_polarisation_of_current_percent": -100}, "structure": {"cell": {"a": 5.521, "b": 5.526, "c": 10.305, "alpha": 105.54, "beta": 90.38, "gamma": 90.04}, "sites": [["Sr", "1a", 0, 0, 0], ["Sr", "1a", 0.0518, 0.1887, 0.3772], ["Sr", "1a", 0.5481, 0.6759, 0.3743], ["Ca", "1a", 0.4828, 0.4785, 1.0012], ["Ca", "1a", 0.4829, 0.8518, 0.7499], ["Ca", "1a", 0.9825, 0.382, 0.7504], ["Ru", "1a", 0.0195, 0.5829, 0.1765], ["Ru", "1a", 0.0218, 0.7813, 0.5756], ["Ru", "1a", 0.5213, 0.0802, 0.1771], ["Ru", "1a", 0.5229, 0.2814, 0.578], ["O", "1a", 0.0119, 0.7358, 0.3776], ["O", "1a", 0.0395, 0.4454, 0.9762], ["O", "1a", 0.0439, 0.8135, 0.7671], ["O", "1a", 0.2329, 0.0899, 0.6058], ["O", "1a", 0.2433, 0.8497, 0.1605], ["O", "1a", 0.3019, 0.3734, 0.1991], ["O", "1a", 0.3147, 0.5578, 0.5507], ["O", "1a", 0.5166, 0.0371, 0.9777], ["O", "1a", 0.5226, 0.129, 0.3784], ["O", "1a", 0.5401, 0.4414, 0.7757], ["O", "1a", 0.7311, 0.0081, 0.6089], ["O", "1a", 0.7326, 0.7796, 0.1485], ["O", "1a", 0.8017, 0.3119, 0.1995], ["O", "1a", 0.8116, 0.4777, 0.5534]], "relaxed_in": "r²SCAN", "starting_structure": "a calculated one from the Materials Project"}, "ground_state": {"method": "r²SCAN", "program": "dft", "energy_above_hull_meV_per_atom": 20, "magnetic_order": "ferromagnetic", "kind_of_order_is_decided_in_this_method": false}, "notes_on_the_results": {"notes": ["The plasma frequency is 2.09 eV at 16° from [110], 2.06 at 16° from [1−10] and 0.19 normal to the ab plane, with a root mean square of 1.70.", "The resistivity times λ is 36.5 × 10⁻¹⁶ Ω m² along [1−10], 38.2 along [110] and 2800 normal to the ab plane, with a harmonic mean of 55.6. A product of over 999 isn't given as a value, since it is only rough, and the k-mesh's noise can make it far too low.", "The mean plasma frequency is 0.00 eV for the majority spin and 1.70 eV for the minority spin, which add in squares. In these sums the two spins have 0.00 and 0.16 states per eV and atom. With one relaxation time, the current's spin polarisation is 100%, in favour of the minority spin.", "A plasma frequency under 0.2 eV may be mostly the k-mesh's noise.", "The remaining notes are on the crystal's structure and ground state.", "The magnetic order is undecided, since the lowest states are too close to rank with confidence.", "The ground state leaves out spin–orbit coupling, which is strong on Ru, and can change or remove the moments, and with them the order and any gap."]}, "run_times": {"this_property": ["r²SCAN single point with band energies, 34 runs (24 atoms, 384 k-points, spin-polarised): from 3.4 min (bands at 325 k-points) to 5.7 min (bands at 423 k-points) on 16 vCPUs (AMD EPYC), summing to 2.6 h.", "BoltzTraP2, band interpolation and Boltzmann transport, 4 runs (24 atoms): from 4 s (11 bands, 338 irreducible k-points) to 46 s (11 bands, 2,642 irreducible k-points) on 4 vCPUs (Intel Xeon), summing to 64 s.", "BoltzTraP2, band interpolation and Boltzmann transport (24 atoms, 11 bands, 7,624 irreducible k-points): 2.1 min on 32 vCPUs (Intel Xeon).", "Together these used 42 vCPU-hours."]}}